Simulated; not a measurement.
{"material": "amorphous In₀.₇Ti₀.₃O₁.₆₅ on GaN", "family": "amorphous insulators on GaN and silicon carbide", "design": {"channel": "GaN", "host": "In", "guest": "Ti", "share": 0.3, "nitrogen": 0}, "what": "one periodic stack of amorphous In₀.₇Ti₀.₃O₁.₆₅ and GaN(0001), with two interfaces", "formula": "Ga120In30Ti13H18N120O80", "method": "Quenched from the melt with the learned potential PET-MAD, and partly relaxed in r²SCAN with the channel's inner planes held. The barriers use this stack's line-up, HSE06 edges for the channel, and dielectric-dependent PBE0 edges for the vibrating glass. The channel is two mirrored halves, whose backs are capped with hydrogen and face each other across a gap.", "check_against_measurements": {"summary": "Barriers for holes were compared with 18 photoemission values from three groups, mostly of simple oxides on GaN. A change of insulator within one group's values was 0.63 eV off, against 1.03 eV for predicting no change, but among the metal oxides alone it was hardly better than predicting no change. Barriers for electrons failed the same check (1.6 eV off, no better than no change), and oxynitrides, the interface's own dipole and the other properties are unchecked.", "properties": {"barrier for holes": {"bar": "missed, with an error in a change of 0.63 eV, where 0.5 was allowed and predicting no change gives 1.03", "least_change_taken_as_resolved": "0.65 eV"}}, "failed": {"barrier for electrons": "an error in a change of 1.63 eV, against a bar of 0.50 and 1.60 for predicting no change"}}, "known_limit": "Against 12 measured cases on GaN and SiC, ten of this method's conduction edges were within about 0.8 eV, as often high as low. MgO's was about 3 eV too low, and that of an oxide of Al and Ti 1.5 eV too high. So a change in the barrier for electrons between insulators was no better than predicting none.", "caveats": ["By our own rule, a cell is partly crystallised if its cations' strongest Bragg peak is over half a perfect crystal's. Glassy ones have 0.15 to 0.4 of it, and some lie between.", "The hybrid's gaps of these glasses can miss those of real films by about 2 eV either way. Silica's is 9.9 eV against a measured 8.9 (Afanas'ev and Stesmans, 2000), and MgO's barriers on GaN are 2.3 eV for holes and 0.1 for electrons, against a measured 1.2 and 2.8 (Supardan and colleagues, 2019)."], "quench_ps": 14.1, "partly_crystallised": false, "strongest_bragg_peak_of_the_cations": 0.314, "barriers_ev": {"electrons": -0.561, "holes": 1.04}, "r2scan_gap_at_one_k_point_ev": 2.194, "largest_force_left_ev_angstrom": 0.075, "structure_from_learned_potential": {"lattice_angstrom": [[9.567, 5.524, 0.0], [-9.567, 5.524, 0.0], [0.0, 0.0, 46.816]], "sites_fractional": [["Ga", 0.9998, 0.5003, 0.5977], ["Ga", 0.1665, 0.8366, 0.5984], ["Ga", 0.9985, 0.0021, 0.6007], ["Ga", 0.1654, 0.3341, 0.6006], ["Ga", 0.3303, 0.6671, 0.5984], ["Ga", 0.3332, 0.1675, 0.6004], ["Ga", 0.5021, 0.502, 0.6001], ["Ga", 0.663, 0.8338, 0.5978], ["Ga", 0.4999, 0.003, 0.5996], ["Ga", 0.6666, 0.3348, 0.5994], ["Ga", 0.8295, 0.6663, 0.5973], ["Ga", 0.8341, 0.1697, 0.6017], ["N", 0.1648, 0.6687, 0.5848], ["N", 0.3339, 0.0031, 0.5856], ["N", 0.1663, 0.1673, 0.5867], ["N", 0.3335, 0.4999, 0.5862], ["N", 0.4969, 0.8353, 0.5852], ["N", 0.499, 0.3329, 0.5859], ["N", 0.6638, 0.6674, 0.5846], ["N", 0.8328, 0.0032, 0.5865], ["N", 0.6682, 0.1683, 0.5862], ["N", 0.8323, 0.5001, 0.585], ["N", 0.9974, 0.8359, 0.5854], ["N", 0.0, 0.3331, 0.5857], ["Ga", 0.1665, 0.6671, 0.5436], ["Ga", 0.3338, 0.0008, 0.5441], ["Ga", 0.1668, 0.1667, 0.5446], ["Ga", 0.3334, 0.4995, 0.5444], ["Ga", 0.4994, 0.8338, 0.5438], ["Ga", 0.4998, 0.3331, 0.5443], ["Ga", 0.6657, 0.6663, 0.5435], ["Ga", 0.8339, 0.0012, 0.5445], ["Ga", 0.6675, 0.1669, 0.5445], ["Ga", 0.833, 0.4996, 0.5436], ["Ga", 0.9997, 0.8342, 0.5439], ["Ga", 1.0, 0.3326, 0.5442], ["N", 0.0, 0.5, 0.5302], ["N", 0.1667, 0.8333, 0.5302], ["N", 0.0, 0.0, 0.5302], ["N", 0.1667, 0.3333, 0.5302], ["N", 0.3333, 0.6667, 0.5302], ["N", 0.3333, 0.1667, 0.5302], ["N", 0.5, 0.5, 0.5302], ["N", 0.6667, 0.8333, 0.5302], ["N", 0.5, 0.0, 0.5302], ["N", 0.6667, 0.3333, 0.5302], ["N", 0.8333, 0.6667, 0.5302], ["N", 0.8333, 0.1667, 0.5302], ["Ga", 0.0, 0.5, 0.4884], ["Ga", 0.1667, 0.8333, 0.4884], ["Ga", 0.0, 0.0, 0.4884], ["Ga", 0.1667, 0.3333, 0.4884], ["Ga", 0.3333, 0.6667, 0.4884], ["Ga", 0.3333, 0.1667, 0.4884], ["Ga", 0.5, 0.5, 0.4884], ["Ga", 0.6667, 0.8333, 0.4884], ["Ga", 0.5, 0.0, 0.4884], ["Ga", 0.6667, 0.3333, 0.4884], ["Ga", 0.8333, 0.6667, 0.4884], ["Ga", 0.8333, 0.1667, 0.4884], ["N", 0.1667, 0.6667, 0.4747], ["N", 0.3333, 1.0, 0.4747], ["N", 0.1667, 0.1667, 0.4747], ["N", 0.3333, 0.5, 0.4747], ["N", 0.5, 0.8333, 0.4747], ["N", 0.5, 0.3333, 0.4747], ["N", 0.6667, 0.6667, 0.4747], ["N", 0.8333, 1.0, 0.4747], ["N", 0.6667, 0.1667, 0.4747], ["N", 0.8333, 0.5, 0.4747], ["N", 0.0, 0.8333, 0.4747], ["N", 1.0, 0.3333, 0.4747], ["Ga", 0.1667, 0.6667, 0.4329], ["Ga", 0.3333, 1.0, 0.4329], ["Ga", 0.1667, 0.1667, 0.4329], ["Ga", 0.3333, 0.5, 0.4329], ["Ga", 0.5, 0.8333, 0.4329], ["Ga", 0.5, 0.3333, 0.4329], ["Ga", 0.6667, 0.6667, 0.4329], ["Ga", 0.8333, 1.0, 0.4329], ["Ga", 0.6667, 0.1667, 0.4329], ["Ga", 0.8333, 0.5, 0.4329], ["Ga", 0.0, 0.8333, 0.4329], ["Ga", 1.0, 0.3333, 0.4329], ["N", 0.0, 0.5, 0.4192], ["N", 0.1667, 0.8333, 0.4192], ["N", 0.0, 0.0, 0.4192], ["N", 0.1667, 0.3333, 0.4192], ["N", 0.3333, 0.6667, 0.4192], ["N", 0.3333, 0.1667, 0.4192], ["N", 0.5, 0.5, 0.4192], ["N", 0.6667, 0.8333, 0.4192], ["N", 0.5, 0.0, 0.4192], ["N", 0.6667, 0.3333, 0.4192], ["N", 0.8333, 0.6667, 0.4192], ["N", 0.8333, 0.1667, 0.4192], ["Ga", 0.0, 0.5, 0.3774], ["Ga", 0.1667, 0.8333, 0.3774], ["Ga", 0.0, 0.0, 0.3774], ["Ga", 0.1667, 0.3333, 0.3774], ["Ga", 0.3333, 0.6667, 0.3774], ["Ga", 0.3333, 0.1667, 0.3774], ["Ga", 0.5, 0.5, 0.3774], ["Ga", 0.6667, 0.8333, 0.3774], ["Ga", 0.5, 0.0, 0.3774], ["Ga", 0.6667, 0.3333, 0.3774], ["Ga", 0.8333, 0.6667, 0.3774], ["Ga", 0.8333, 0.1667, 0.3774], ["N", 0.1667, 0.6667, 0.3637], ["N", 0.3333, 1.0, 0.3637], ["N", 0.1667, 0.1667, 0.3637], ["N", 0.3333, 0.5, 0.3637], ["N", 0.5, 0.8333, 0.3637], ["N", 0.5, 0.3333, 0.3637], ["N", 0.6667, 0.6667, 0.3637], ["N", 0.8333, 1.0, 0.3637], ["N", 0.6667, 0.1667, 0.3637], ["N", 0.8333, 0.5, 0.3637], ["N", 0.0, 0.8333, 0.3637], ["N", 1.0, 0.3333, 0.3637], ["H", 0.3333, 1.0, 0.342], ["H", 0.1667, 0.1667, 0.342], ["H", 0.3333, 0.5, 0.342], ["H", 0.5, 0.8333, 0.342], ["H", 0.6667, 0.6667, 0.342], ["H", 0.6667, 0.1667, 0.342], ["H", 0.8333, 0.5, 0.342], ["H", 0.0, 0.8333, 0.342], ["H", 1.0, 0.3333, 0.342], ["Ga", 0.9959, 0.4961, 0.0007], ["Ga", 0.1623, 0.8304, 0.0008], ["Ga", 0.9974, 0.9939, 0.9985], ["Ga", 0.163, 0.3288, 0.001], ["Ga", 0.3326, 0.6656, 0.0031], ["Ga", 0.3307, 0.1609, 0.001], ["Ga", 0.4965, 0.4928, 0.0011], ["Ga", 0.6683, 0.8336, 0.0016], ["Ga", 0.4977, 0.9974, 0.9988], ["Ga", 0.6649, 0.3298, 0.9983], ["Ga", 0.8323, 0.6635, 0.998], ["Ga", 0.8306, 0.1625, 0.9995], ["N", 0.163, 0.6635, 0.0142], ["N", 0.3308, 0.995, 0.014], ["N", 0.1625, 0.1606, 0.0136], ["N", 0.3307, 0.4957, 0.0145], ["N", 0.5011, 0.8342, 0.0145], ["N", 0.4985, 0.3282, 0.0137], ["N", 0.665, 0.6621, 0.013], ["N", 0.8353, 0.9996, 0.0138], ["N", 0.6649, 0.1639, 0.0131], ["N", 0.8296, 0.4973, 0.0133], ["N", 0.9955, 0.8288, 0.0138], ["N", 0.9965, 0.3297, 0.0137], ["Ga", 0.1657, 0.6664, 0.0557], ["Ga", 0.3334, 0.9992, 0.0554], ["Ga", 0.1657, 0.1652, 0.0552], ["Ga", 0.3331, 0.4991, 0.0559], ["Ga", 0.5008, 0.8346, 0.0557], ["Ga", 0.5004, 0.3325, 0.0553], ["Ga", 0.6672, 0.666, 0.055], ["Ga", 0.8345, 0.0006, 0.0553], ["Ga", 0.6665, 0.1665, 0.0548], ["Ga", 0.8324, 0.4998, 0.0549], ["Ga", 0.999, 0.8327, 0.0551], ["Ga", 0.9993, 0.3327, 0.0553], ["N", 0.0, 0.5, 0.0691], ["N", 0.1667, 0.8333, 0.0691], ["N", 0.0, 0.0, 0.0691], ["N", 0.1667, 0.3333, 0.0691], ["N", 0.3333, 0.6667, 0.0691], ["N", 0.3333, 0.1667, 0.0691], ["N", 0.5, 0.5, 0.0691], ["N", 0.6667, 0.8333, 0.0691], ["N", 0.5, 0.0, 0.0691], ["N", 0.6667, 0.3333, 0.0691], ["N", 0.8333, 0.6667, 0.0691], ["N", 0.8333, 0.1667, 0.0691], ["Ga", 0.0, 0.5, 0.111], ["Ga", 0.1667, 0.8333, 0.111], ["Ga", 0.0, 0.0, 0.111], ["Ga", 0.1667, 0.3333, 0.111], ["Ga", 0.3333, 0.6667, 0.111], ["Ga", 0.3333, 0.1667, 0.111], ["Ga", 0.5, 0.5, 0.111], ["Ga", 0.6667, 0.8333, 0.111], ["Ga", 0.5, 0.0, 0.111], ["Ga", 0.6667, 0.3333, 0.111], ["Ga", 0.8333, 0.6667, 0.111], ["Ga", 0.8333, 0.1667, 0.111], ["N", 0.1667, 0.6667, 0.1246], ["N", 0.3333, 1.0, 0.1246], ["N", 0.1667, 0.1667, 0.1246], ["N", 0.3333, 0.5, 0.1246], ["N", 0.5, 0.8333, 0.1246], ["N", 0.5, 0.3333, 0.1246], ["N", 0.6667, 0.6667, 0.1246], ["N", 0.8333, 1.0, 0.1246], ["N", 0.6667, 0.1667, 0.1246], ["N", 0.8333, 0.5, 0.1246], ["N", 0.0, 0.8333, 0.1246], ["N", 1.0, 0.3333, 0.1246], ["Ga", 0.1667, 0.6667, 0.1664], ["Ga", 0.3333, 1.0, 0.1664], ["Ga", 0.1667, 0.1667, 0.1664], ["Ga", 0.3333, 0.5, 0.1664], ["Ga", 0.5, 0.8333, 0.1664], ["Ga", 0.5, 0.3333, 0.1664], ["Ga", 0.6667, 0.6667, 0.1664], ["Ga", 0.8333, 1.0, 0.1664], ["Ga", 0.6667, 0.1667, 0.1664], ["Ga", 0.8333, 0.5, 0.1664], ["Ga", 0.0, 0.8333, 0.1664], ["Ga", 1.0, 0.3333, 0.1664], ["N", 0.0, 0.5, 0.1801], ["N", 0.1667, 0.8333, 0.1801], ["N", 0.0, 0.0, 0.1801], ["N", 0.1667, 0.3333, 0.1801], ["N", 0.3333, 0.6667, 0.1801], ["N", 0.3333, 0.1667, 0.1801], ["N", 0.5, 0.5, 0.1801], ["N", 0.6667, 0.8333, 0.1801], ["N", 0.5, 0.0, 0.1801], ["N", 0.6667, 0.3333, 0.1801], ["N", 0.8333, 0.6667, 0.1801], ["N", 0.8333, 0.1667, 0.1801], ["Ga", 0.0, 0.5, 0.2219], ["Ga", 0.1667, 0.8333, 0.2219], ["Ga", 0.0, 0.0, 0.2219], ["Ga", 0.1667, 0.3333, 0.2219], ["Ga", 0.3333, 0.6667, 0.2219], ["Ga", 0.3333, 0.1667, 0.2219], ["Ga", 0.5, 0.5, 0.2219], ["Ga", 0.6667, 0.8333, 0.2219], ["Ga", 0.5, 0.0, 0.2219], ["Ga", 0.6667, 0.3333, 0.2219], ["Ga", 0.8333, 0.6667, 0.2219], ["Ga", 0.8333, 0.1667, 0.2219], ["N", 0.1667, 0.6667, 0.2356], ["N", 0.3333, 1.0, 0.2356], ["N", 0.1667, 0.1667, 0.2356], ["N", 0.3333, 0.5, 0.2356], ["N", 0.5, 0.8333, 0.2356], ["N", 0.5, 0.3333, 0.2356], ["N", 0.6667, 0.6667, 0.2356], ["N", 0.8333, 1.0, 0.2356], ["N", 0.6667, 0.1667, 0.2356], ["N", 0.8333, 0.5, 0.2356], ["N", 0.0, 0.8333, 0.2356], ["N", 1.0, 0.3333, 0.2356], ["H", 0.3333, 1.0, 0.2574], ["H", 0.1667, 0.1667, 0.2574], ["H", 0.3333, 0.5, 0.2574], ["H", 0.5, 0.8333, 0.2574], ["H", 0.6667, 0.6667, 0.2574], ["H", 0.6667, 0.1667, 0.2574], ["H", 0.8333, 0.5, 0.2574], ["H", 0.0, 0.8333, 0.2574], ["H", 1.0, 0.3333, 0.2574], ["O", 0.3079, 0.4883, 0.6883], ["Ti", 0.4897, 0.279, 0.8819], ["O", 0.1479, 0.8569, 0.7373], ["In", 0.9587, 0.15, 0.6739], ["O", 0.3329, 0.1547, 0.8545], ["O", 0.2525, 0.9792, 0.7979], ["Ti", 0.8117, 0.3266, 0.6645], ["In", 0.6587, 0.1609, 0.9342], ["O", 0.6872, 0.2033, 0.687], ["In", 0.4969, 0.1542, 0.667], ["Ti", 0.8865, 0.1196, 0.7619], ["O", 0.9698, 0.9524, 0.9594], ["In", 0.8173, 0.9791, 0.9337], ["In", 0.0644, 0.9087, 0.7732], ["O", 0.3418, 0.6797, 0.964], ["O", 0.158, 0.4847, 0.7387], ["O", 0.6532, 0.9899, 0.9105], ["In", 0.818, 0.4916, 0.9318], ["Ti", 0.5131, 0.6814, 0.825], ["In", 0.1428, 0.9975, 0.87], ["O", 0.502, 0.0049, 0.6391], ["O", 0.8233, 0.501, 0.6807], ["O", 0.6836, 0.6476, 0.6888], ["In", 0.7131, 0.1719, 0.8219], ["O", 0.7037, 0.4688, 0.7753], ["In", 0.3584, 0.8666, 0.7875], ["O", 0.8485, 0.6632, 0.9581], ["O", 0.8273, 0.0792, 0.8024], ["O", 0.652, 0.826, 0.6369], ["Ti", 0.977, 0.8218, 0.933], ["O", 0.9819, 0.8173, 0.6848], ["Ti", 0.1407, 0.694, 0.8777], ["O", 0.186, 0.5036, 0.916], ["In", 0.7978, 0.6667, 0.8012], ["O", 0.4662, 0.5463, 0.8522], ["O", 0.3452, 0.7938, 0.7474], ["O", 0.3281, 0.9932, 0.6912], ["O", 0.1583, 0.1659, 0.6882], ["O", 0.736, 0.9782, 0.7503], ["O", 0.9999, 0.5004, 0.6374], ["O", 0.3138, 0.6929, 0.867], ["O", 0.5111, 0.3427, 0.6847], ["O", 0.6728, 0.3323, 0.9592], ["O", 0.9976, 0.4942, 0.9609], ["O", 0.0062, 0.5321, 0.8657], ["Ti", 0.9715, 0.1901, 0.873], ["Ti", 0.2775, 0.8318, 0.7132], ["In", 0.4777, 0.8411, 0.8915], ["O", 0.5167, 0.4902, 0.639], ["O", 0.7824, 0.6285, 0.8454], ["O", 0.1519, 0.3125, 0.9617], ["Ti", 0.4016, 0.1461, 0.8169], ["O", 0.804, 0.9534, 0.6907], ["In", 0.3359, 0.3461, 0.6642], ["O", 0.1544, 0.8432, 0.6372], ["O", 0.0491, 0.0878, 0.7637], ["O", 0.4805, 0.4827, 0.9612], ["O", 0.8319, 0.3811, 0.8153], ["O", 0.9914, 0.0427, 0.8565], ["O", 0.8028, 0.1194, 0.8549], ["O", 0.5906, 0.6235, 0.7985], ["In", 0.9527, 0.6901, 0.721], ["In", 0.5016, 0.6646, 0.9457], ["O", 0.3679, 0.3435, 0.8984], ["O", 0.4259, 0.2816, 0.7957], ["In", 0.0048, 0.332, 0.9356], ["O", 0.136, 0.6767, 0.6931], ["O", 0.1368, 0.8226, 0.8563], ["O", 0.8294, 0.1545, 0.9595], ["O", 0.8149, 0.6558, 0.6367], ["In", 0.9978, 0.6682, 0.6576], ["O", 0.3201, 0.1543, 0.9617], ["Ti", 0.8418, 0.969, 0.8297], ["O", 0.1527, 0.8279, 0.9611], ["Ti", 0.6553, 0.4997, 0.6673], ["O", 0.1645, 0.3367, 0.6401], ["O", 0.5136, 0.0624, 0.8068], ["O", 0.4227, 0.7913, 0.6989], ["Ti", 0.8655, 0.4653, 0.7783], ["O", 0.8327, 0.3264, 0.9121], ["O", 0.6693, 0.8337, 0.9623], ["In", 0.1612, 0.9954, 0.6659], ["O", 0.3494, 0.3906, 0.7416], ["O", 0.6719, 0.8273, 0.8439], ["O", 0.6729, 0.3356, 0.639], ["O", 0.1373, 0.9732, 0.9134], ["O", 0.9728, 0.2018, 0.7247], ["In", 0.3187, 0.9973, 0.9365], ["O", 0.2998, 0.8285, 0.9108], ["In", 0.1701, 0.5146, 0.6634], ["In", 0.2999, 0.4946, 0.8806], ["O", 0.0118, 0.6769, 0.9133], ["O", 0.8468, 0.1954, 0.6412], ["O", 0.836, 0.809, 0.9091], ["O", 0.3308, 0.1645, 0.6409], ["O", 0.8651, 0.769, 0.7508], ["O", 0.3225, 0.6722, 0.6374], ["O", 0.9141, 0.8841, 0.8079], ["In", 0.8114, 0.8211, 0.6603], ["O", 0.8872, 0.2967, 0.7644], ["O", 0.9115, 0.5019, 0.7375], ["O", 0.9738, 0.6464, 0.7893], ["O", 0.9778, 0.155, 0.9109], ["O", 0.9816, 0.3639, 0.6863], ["O", 0.4029, 0.7331, 0.8086], ["In", 0.3127, 0.3099, 0.9404], ["O", 0.1194, 0.3391, 0.8617], ["O", 0.4913, 0.0134, 0.9598], ["O", 0.6686, 0.4608, 0.8938], ["O", 0.5557, 0.6502, 0.743], ["O", 0.5967, 0.2699, 0.85], ["O", 0.4815, 0.1577, 0.9075], ["In", 0.7294, 0.8155, 0.7261], ["In", 0.6742, 0.653, 0.8792], ["In", 0.1724, 0.2235, 0.7313], ["O", 0.516, 0.672, 0.9024], ["In", 0.8015, 0.4563, 0.856], ["O", 0.9903, 0.0042, 0.6409], ["In", 0.516, 0.4626, 0.7671], ["In", 0.1741, 0.6627, 0.9407], ["Ti", 0.9872, 0.3859, 0.7284], ["In", 0.494, 0.8321, 0.6585], ["In", 0.3685, 0.603, 0.7263]]}, "structure_after_r2scan": {"lattice_angstrom": [[9.567, 5.524, 0.0], [-9.567, 5.524, 0.0], [0.0, 0.0, 46.816]], "sites_fractional": [["Ga", 0.0025, 0.5011, 0.5979], ["Ga", 0.1688, 0.8371, 0.5982], ["Ga", 0.0015, 0.0032, 0.6003], ["Ga", 0.1669, 0.3343, 0.6006], ["Ga", 0.3328, 0.6675, 0.5984], ["Ga", 0.3359, 0.1682, 0.6], ["Ga", 0.5047, 0.5027, 0.5999], ["Ga", 0.6663, 0.8349, 0.5978], ["Ga", 0.5022, 0.0036, 0.5993], ["Ga", 0.6693, 0.3353, 0.5992], ["Ga", 0.832, 0.6671, 0.5973], ["Ga", 0.8363, 0.1705, 0.6014], ["N", 0.1674, 0.6694, 0.5849], ["N", 0.3361, 0.0036, 0.5855], ["N", 0.169, 0.1685, 0.5866], ["N", 0.3353, 0.5, 0.5863], ["N", 0.4996, 0.8358, 0.5854], ["N", 0.5018, 0.3338, 0.5859], ["N", 0.6665, 0.6684, 0.5847], ["N", 0.8356, 0.0043, 0.5864], ["N", 0.6705, 0.1689, 0.586], ["N", 0.835, 0.501, 0.5851], ["N", 0.9997, 0.8366, 0.5854], ["N", 0.0023, 0.334, 0.5857], ["Ga", 0.1667, 0.6671, 0.5435], ["Ga", 0.3341, 0.0009, 0.5439], ["Ga", 0.1671, 0.167, 0.5445], ["Ga", 0.3335, 0.4995, 0.5444], ["Ga", 0.4997, 0.8339, 0.5438], ["Ga", 0.5001, 0.3332, 0.5442], ["Ga", 0.6661, 0.6665, 0.5434], ["Ga", 0.8342, 0.0014, 0.5444], ["Ga", 0.6677, 0.167, 0.5443], ["Ga", 0.8334, 0.4998, 0.5436], ["Ga", 1.0, 0.8343, 0.5439], ["Ga", 0.0003, 0.3328, 0.5441], ["N", 0.0, 0.5, 0.5302], ["N", 0.1667, 0.8333, 0.5302], ["N", 0.0, 0.0, 0.5302], ["N", 0.1667, 0.3333, 0.5302], ["N", 0.3333, 0.6667, 0.5302], ["N", 0.3333, 0.1667, 0.5302], ["N", 0.5, 0.5, 0.5302], ["N", 0.6667, 0.8333, 0.5302], ["N", 0.5, 0.0, 0.5302], ["N", 0.6667, 0.3333, 0.5302], ["N", 0.8333, 0.6667, 0.5302], ["N", 0.8333, 0.1667, 0.5302], ["Ga", 0.0, 0.5, 0.4884], ["Ga", 0.1667, 0.8333, 0.4884], ["Ga", 0.0, 0.0, 0.4884], ["Ga", 0.1667, 0.3333, 0.4884], ["Ga", 0.3333, 0.6667, 0.4884], ["Ga", 0.3333, 0.1667, 0.4884], ["Ga", 0.5, 0.5, 0.4884], ["Ga", 0.6667, 0.8333, 0.4884], ["Ga", 0.5, 0.0, 0.4884], ["Ga", 0.6667, 0.3333, 0.4884], ["Ga", 0.8333, 0.6667, 0.4884], ["Ga", 0.8333, 0.1667, 0.4884], ["N", 0.1667, 0.6667, 0.4747], ["N", 0.3333, 1.0, 0.4747], ["N", 0.1667, 0.1667, 0.4747], ["N", 0.3333, 0.5, 0.4747], ["N", 0.5, 0.8333, 0.4747], ["N", 0.5, 0.3333, 0.4747], ["N", 0.6667, 0.6667, 0.4747], ["N", 0.8333, 1.0, 0.4747], ["N", 0.6667, 0.1667, 0.4747], ["N", 0.8333, 0.5, 0.4747], ["N", 0.0, 0.8333, 0.4747], ["N", 1.0, 0.3333, 0.4747], ["Ga", 0.1667, 0.6667, 0.4329], ["Ga", 0.3333, 1.0, 0.4329], ["Ga", 0.1667, 0.1667, 0.4329], ["Ga", 0.3333, 0.5, 0.4329], ["Ga", 0.5, 0.8333, 0.4329], ["Ga", 0.5, 0.3333, 0.4329], ["Ga", 0.6667, 0.6667, 0.4329], ["Ga", 0.8333, 1.0, 0.4329], ["Ga", 0.6667, 0.1667, 0.4329], ["Ga", 0.8333, 0.5, 0.4329], ["Ga", 0.0, 0.8333, 0.4329], ["Ga", 1.0, 0.3333, 0.4329], ["N", 0.0, 0.5, 0.4192], ["N", 0.1667, 0.8333, 0.4192], ["N", 0.0, 0.0, 0.4192], ["N", 0.1667, 0.3333, 0.4192], ["N", 0.3333, 0.6667, 0.4192], ["N", 0.3333, 0.1667, 0.4192], ["N", 0.5, 0.5, 0.4192], ["N", 0.6667, 0.8333, 0.4192], ["N", 0.5, 0.0, 0.4192], ["N", 0.6667, 0.3333, 0.4192], ["N", 0.8333, 0.6667, 0.4192], ["N", 0.8333, 0.1667, 0.4192], ["Ga", 0.0, 0.5, 0.3774], ["Ga", 0.1667, 0.8333, 0.3774], ["Ga", 0.0, 0.0, 0.3774], ["Ga", 0.1667, 0.3333, 0.3774], ["Ga", 0.3333, 0.6667, 0.3774], ["Ga", 0.3333, 0.1667, 0.3774], ["Ga", 0.5, 0.5, 0.3774], ["Ga", 0.6667, 0.8333, 0.3774], ["Ga", 0.5, 0.0, 0.3774], ["Ga", 0.6667, 0.3333, 0.3774], ["Ga", 0.8333, 0.6667, 0.3774], ["Ga", 0.8333, 0.1667, 0.3774], ["N", 0.1667, 0.6667, 0.3637], ["N", 0.3333, 1.0, 0.3637], ["N", 0.1667, 0.1667, 0.3637], ["N", 0.3333, 0.5, 0.3637], ["N", 0.5, 0.8333, 0.3637], ["N", 0.5, 0.3333, 0.3637], ["N", 0.6667, 0.6667, 0.3637], ["N", 0.8333, 1.0, 0.3637], ["N", 0.6667, 0.1667, 0.3637], ["N", 0.8333, 0.5, 0.3637], ["N", 0.0, 0.8333, 0.3637], ["N", 1.0, 0.3333, 0.3637], ["H", 0.3333, 1.0, 0.342], ["H", 0.1667, 0.1667, 0.342], ["H", 0.3333, 0.5, 0.342], ["H", 0.5, 0.8333, 0.342], ["H", 0.6667, 0.6667, 0.342], ["H", 0.6667, 0.1667, 0.342], ["H", 0.8333, 0.5, 0.342], ["H", 0.0, 0.8333, 0.342], ["H", 1.0, 0.3333, 0.342], ["Ga", 0.997, 0.4976, 0.0006], ["Ga", 0.1635, 0.8323, 0.0008], ["Ga", 0.9985, 0.9954, 0.9985], ["Ga", 0.1641, 0.3309, 0.0007], ["Ga", 0.3339, 0.667, 0.0028], ["Ga", 0.3318, 0.1629, 0.0009], ["Ga", 0.4978, 0.4946, 0.0011], ["Ga", 0.6697, 0.8358, 0.0014], ["Ga", 0.4992, 0.9997, 0.999], ["Ga", 0.6662, 0.3317, 0.9985], ["Ga", 0.8338, 0.6654, 0.9982], ["Ga", 0.832, 0.1644, 0.9993], ["N", 0.1644, 0.6652, 0.014], ["N", 0.3321, 0.997, 0.0139], ["N", 0.1636, 0.1627, 0.0134], ["N", 0.3319, 0.4973, 0.0144], ["N", 0.5022, 0.8358, 0.0143], ["N", 0.4997, 0.3299, 0.0137], ["N", 0.6665, 0.6643, 0.0129], ["N", 0.8365, 0.0014, 0.0136], ["N", 0.6666, 0.1657, 0.0131], ["N", 0.8312, 0.4992, 0.0133], ["N", 0.9968, 0.8307, 0.0138], ["N", 0.9976, 0.3313, 0.0136], ["Ga", 0.1659, 0.6666, 0.0556], ["Ga", 0.3336, 0.9995, 0.0554], ["Ga", 0.1657, 0.1656, 0.0552], ["Ga", 0.3331, 0.4992, 0.0559], ["Ga", 0.5008, 0.8348, 0.0557], ["Ga", 0.5005, 0.3327, 0.0554], ["Ga", 0.6673, 0.6663, 0.0551], ["Ga", 0.8346, 0.0009, 0.0553], ["Ga", 0.6667, 0.1667, 0.0548], ["Ga", 0.8326, 0.5001, 0.055], ["Ga", 0.9991, 0.833, 0.0552], ["Ga", 0.9994, 0.3329, 0.0553], ["N", 0.0, 0.5, 0.0691], ["N", 0.1667, 0.8333, 0.0691], ["N", 0.0, 0.0, 0.0691], ["N", 0.1667, 0.3333, 0.0691], ["N", 0.3333, 0.6667, 0.0691], ["N", 0.3333, 0.1667, 0.0691], ["N", 0.5, 0.5, 0.0691], ["N", 0.6667, 0.8333, 0.0691], ["N", 0.5, 0.0, 0.0691], ["N", 0.6667, 0.3333, 0.0691], ["N", 0.8333, 0.6667, 0.0691], ["N", 0.8333, 0.1667, 0.0691], ["Ga", 0.0, 0.5, 0.111], ["Ga", 0.1667, 0.8333, 0.111], ["Ga", 0.0, 0.0, 0.111], ["Ga", 0.1667, 0.3333, 0.111], ["Ga", 0.3333, 0.6667, 0.111], ["Ga", 0.3333, 0.1667, 0.111], ["Ga", 0.5, 0.5, 0.111], ["Ga", 0.6667, 0.8333, 0.111], ["Ga", 0.5, 0.0, 0.111], ["Ga", 0.6667, 0.3333, 0.111], ["Ga", 0.8333, 0.6667, 0.111], ["Ga", 0.8333, 0.1667, 0.111], ["N", 0.1667, 0.6667, 0.1246], ["N", 0.3333, 1.0, 0.1246], ["N", 0.1667, 0.1667, 0.1246], ["N", 0.3333, 0.5, 0.1246], ["N", 0.5, 0.8333, 0.1246], ["N", 0.5, 0.3333, 0.1246], ["N", 0.6667, 0.6667, 0.1246], ["N", 0.8333, 1.0, 0.1246], ["N", 0.6667, 0.1667, 0.1246], ["N", 0.8333, 0.5, 0.1246], ["N", 0.0, 0.8333, 0.1246], ["N", 1.0, 0.3333, 0.1246], ["Ga", 0.1667, 0.6667, 0.1664], ["Ga", 0.3333, 1.0, 0.1664], ["Ga", 0.1667, 0.1667, 0.1664], ["Ga", 0.3333, 0.5, 0.1664], ["Ga", 0.5, 0.8333, 0.1664], ["Ga", 0.5, 0.3333, 0.1664], ["Ga", 0.6667, 0.6667, 0.1664], ["Ga", 0.8333, 1.0, 0.1664], ["Ga", 0.6667, 0.1667, 0.1664], ["Ga", 0.8333, 0.5, 0.1664], ["Ga", 0.0, 0.8333, 0.1664], ["Ga", 1.0, 0.3333, 0.1664], ["N", 0.0, 0.5, 0.1801], ["N", 0.1667, 0.8333, 0.1801], ["N", 0.0, 0.0, 0.1801], ["N", 0.1667, 0.3333, 0.1801], ["N", 0.3333, 0.6667, 0.1801], ["N", 0.3333, 0.1667, 0.1801], ["N", 0.5, 0.5, 0.1801], ["N", 0.6667, 0.8333, 0.1801], ["N", 0.5, 0.0, 0.1801], ["N", 0.6667, 0.3333, 0.1801], ["N", 0.8333, 0.6667, 0.1801], ["N", 0.8333, 0.1667, 0.1801], ["Ga", 0.0, 0.5, 0.2219], ["Ga", 0.1667, 0.8333, 0.2219], ["Ga", 0.0, 0.0, 0.2219], ["Ga", 0.1667, 0.3333, 0.2219], ["Ga", 0.3333, 0.6667, 0.2219], ["Ga", 0.3333, 0.1667, 0.2219], ["Ga", 0.5, 0.5, 0.2219], ["Ga", 0.6667, 0.8333, 0.2219], ["Ga", 0.5, 0.0, 0.2219], ["Ga", 0.6667, 0.3333, 0.2219], ["Ga", 0.8333, 0.6667, 0.2219], ["Ga", 0.8333, 0.1667, 0.2219], ["N", 0.1667, 0.6667, 0.2356], ["N", 0.3333, 1.0, 0.2356], ["N", 0.1667, 0.1667, 0.2356], ["N", 0.3333, 0.5, 0.2356], ["N", 0.5, 0.8333, 0.2356], ["N", 0.5, 0.3333, 0.2356], ["N", 0.6667, 0.6667, 0.2356], ["N", 0.8333, 1.0, 0.2356], ["N", 0.6667, 0.1667, 0.2356], ["N", 0.8333, 0.5, 0.2356], ["N", 0.0, 0.8333, 0.2356], ["N", 1.0, 0.3333, 0.2356], ["H", 0.3333, 1.0, 0.2574], ["H", 0.1667, 0.1667, 0.2574], ["H", 0.3333, 0.5, 0.2574], ["H", 0.5, 0.8333, 0.2574], ["H", 0.6667, 0.6667, 0.2574], ["H", 0.6667, 0.1667, 0.2574], ["H", 0.8333, 0.5, 0.2574], ["H", 0.0, 0.8333, 0.2574], ["H", 1.0, 0.3333, 0.2574], ["O", 0.313, 0.485, 0.6888], ["Ti", 0.4904, 0.2833, 0.8821], ["O", 0.1648, 0.8637, 0.7378], ["In", 0.9743, 0.1578, 0.6724], ["O", 0.339, 0.1584, 0.8549], ["O", 0.276, 0.9942, 0.7985], ["Ti", 0.8183, 0.328, 0.6643], ["In", 0.6605, 0.1642, 0.9341], ["O", 0.6953, 0.2054, 0.6872], ["In", 0.5061, 0.1587, 0.6667], ["Ti", 0.9106, 0.1291, 0.761], ["O", 0.9732, 0.9567, 0.9593], ["In", 0.8212, 0.9839, 0.9331], ["In", 0.0849, 0.9167, 0.7742], ["O", 0.3433, 0.6787, 0.9637], ["O", 0.1715, 0.5046, 0.7381], ["O", 0.6564, 0.9947, 0.91], ["In", 0.8191, 0.4951, 0.9321], ["Ti", 0.5315, 0.6922, 0.8247], ["In", 0.1534, 0.9955, 0.8699], ["O", 0.5069, 0.0072, 0.6388], ["O", 0.8276, 0.5015, 0.6802], ["O", 0.6907, 0.6531, 0.6884], ["In", 0.7437, 0.1803, 0.8175], ["O", 0.7213, 0.48, 0.7749], ["In", 0.3828, 0.8861, 0.7872], ["O", 0.8519, 0.6672, 0.9584], ["O", 0.8551, 0.0846, 0.8014], ["O", 0.6608, 0.8314, 0.637], ["Ti", 0.9803, 0.8254, 0.933], ["O", 0.9904, 0.8204, 0.6851], ["Ti", 0.1428, 0.6896, 0.8778], ["O", 0.1833, 0.5099, 0.9142], ["In", 0.8157, 0.6708, 0.8027], ["O", 0.4784, 0.5563, 0.8519], ["O", 0.3678, 0.8088, 0.7474], ["O", 0.3395, 0.9965, 0.6909], ["O", 0.1711, 0.1676, 0.6878], ["O", 0.7574, 0.9918, 0.7492], ["O", 0.0072, 0.5032, 0.6376], ["O", 0.3177, 0.6963, 0.8667], ["O", 0.5187, 0.3461, 0.6844], ["O", 0.6752, 0.3349, 0.9594], ["O", 0.9994, 0.4969, 0.9608], ["O", 0.009, 0.5272, 0.8662], ["Ti", 0.9865, 0.1968, 0.8722], ["Ti", 0.2929, 0.8376, 0.7134], ["In", 0.4801, 0.8448, 0.8915], ["O", 0.5223, 0.4928, 0.6388], ["O", 0.7929, 0.6287, 0.8464], ["O", 0.1557, 0.3207, 0.9613], ["Ti", 0.4282, 0.1654, 0.8184], ["O", 0.8211, 0.9631, 0.6906], ["In", 0.3433, 0.3478, 0.6634], ["O", 0.16, 0.8434, 0.637], ["O", 0.0694, 0.0936, 0.7629], ["O", 0.4828, 0.4852, 0.9612], ["O", 0.8429, 0.3908, 0.8154], ["O", 0.0048, 0.0462, 0.8572], ["O", 0.8211, 0.13, 0.8533], ["O", 0.6117, 0.637, 0.7982], ["In", 0.9707, 0.699, 0.722], ["In", 0.5063, 0.668, 0.9455], ["O", 0.3704, 0.3488, 0.8983], ["O", 0.4475, 0.299, 0.7973], ["In", 0.0066, 0.3368, 0.9348], ["O", 0.1467, 0.6822, 0.6931], ["O", 0.1375, 0.8172, 0.8561], ["O", 0.8322, 0.158, 0.9593], ["O", 0.8215, 0.659, 0.6368], ["In", 0.0036, 0.67, 0.6579], ["O", 0.3223, 0.1574, 0.9616], ["Ti", 0.8615, 0.9729, 0.8297], ["O", 0.1556, 0.8311, 0.9611], ["Ti", 0.6629, 0.5045, 0.6674], ["O", 0.1663, 0.3355, 0.6406], ["O", 0.5387, 0.0802, 0.8063], ["O", 0.4309, 0.7899, 0.6984], ["Ti", 0.8817, 0.4737, 0.7779], ["O", 0.8326, 0.3308, 0.9117], ["O", 0.673, 0.8383, 0.9621], ["In", 0.1703, 0.9961, 0.6658], ["O", 0.3577, 0.4007, 0.7443], ["O", 0.6923, 0.833, 0.8441], ["O", 0.6784, 0.3352, 0.6388], ["O", 0.1404, 0.976, 0.9135], ["O", 0.9981, 0.2155, 0.7247], ["In", 0.3219, 0.0003, 0.9365], ["O", 0.3023, 0.8311, 0.9107], ["In", 0.1787, 0.5197, 0.6641], ["In", 0.3088, 0.5023, 0.88], ["O", 0.0128, 0.6793, 0.9135], ["O", 0.8531, 0.1978, 0.6409], ["O", 0.8387, 0.8133, 0.909], ["O", 0.3375, 0.1661, 0.6405], ["O", 0.8832, 0.7802, 0.7508], ["O", 0.3302, 0.6724, 0.6375], ["O", 0.9361, 0.8881, 0.8089], ["In", 0.8202, 0.8265, 0.6603], ["O", 0.9054, 0.304, 0.7649], ["O", 0.9191, 0.5043, 0.7369], ["O", 0.9917, 0.6548, 0.7883], ["O", 0.9831, 0.1615, 0.9105], ["O", 0.9891, 0.3668, 0.6862], ["O", 0.4285, 0.755, 0.8092], ["In", 0.3144, 0.3127, 0.9404], ["O", 0.135, 0.3435, 0.8602], ["O", 0.4939, 0.0157, 0.9599], ["O", 0.6698, 0.4637, 0.8943], ["O", 0.5718, 0.6585, 0.7424], ["O", 0.595, 0.2788, 0.8496], ["O", 0.484, 0.1607, 0.9075], ["In", 0.7473, 0.8245, 0.7262], ["In", 0.6813, 0.6576, 0.8791], ["In", 0.1936, 0.2286, 0.7305], ["O", 0.5194, 0.6759, 0.9022], ["In", 0.8031, 0.4512, 0.8573], ["O", 0.9992, 0.0073, 0.6406], ["In", 0.5338, 0.4747, 0.7672], ["In", 0.1765, 0.6661, 0.9407], ["Ti", 0.0024, 0.3944, 0.7283], ["In", 0.5009, 0.8357, 0.658], ["In", 0.3827, 0.6073, 0.726]]}, "definitions": "The barrier for holes is the channel's valence edge less the insulator's, and that for electrons is the insulator's conduction edge less the channel's. By our own rule, the glass's valence edge passes over one filled level for every 20 anions, which in oxides usually puts it 0.2 to 0.7 eV under the highest, and with nitrogen can put it further. Its conduction edge passes over up to as many empty levels that are spread over fewer than ten atoms.", "run_times": ["r²SCAN and HSE06 on the channel's crystal (4 atoms): 11 s on 16 vCPUs (Intel Xeon).", "melt, quench and vibrations of the glass with PET-MAD, 6 runs (114 atoms): 1,608 to 2,922 s each on 4 vCPUs (AMD EPYC, Intel Xeon).", "r²SCAN relaxation of the glass in the DFT code, 6 runs (114 atoms): 262 to 987 s each on 16 vCPUs (AMD EPYC, Intel Xeon).", "levels of the glass in the DFT code, once with HSE06 and twice with dielectric-dependent PBE0, 6 runs (114 atoms): 445 to 1,328 s each on 16 vCPUs (AMD EPYC, Intel Xeon).", "melt and quench of the insulator on the channel with PET-MAD, 10 runs (291 atoms): 790 to 1,537 s each on 16 vCPUs (AMD EPYC, Intel Xeon).", "r²SCAN relaxation of the stack in the DFT code, 10 runs (381 atoms): 541 to 957 s each on 16 vCPUs (AMD EPYC, Intel Xeon)."]}